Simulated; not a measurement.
{"formula": "Na2HoErS4", "space_group": "P2/m", "property": "relaxed structure and formation energy", "method": {"name": "r²SCAN", "program": "our DFT code", "known_error": "On compounds of trivalent lanthanides with 4f in the core in our tests, it missed measured volumes by 1.5% and five formation enthalpies by 0.1 eV per atom on average. Its competing phases and elements may have used any of our builds. Put on one zero, their energies agreed within 0.13 meV per atom in nine of ten, but about one magnetic run in fifty ended in another state."}, "notes": ["A learned potential took the relaxation's first steps, and DFT finished it. No distortion of lower symmetry was looked for, except any that an order of spins or orbitals brings, so the crystal may be unstable against one.", "The hull is built from a list of measured and predicted phases of these elements, in the same method. Most of those were relaxed by a learned potential and then loosely by DFT, which in a few left the potential's cell as it was.", "A label such as Na1 counts that element's sites, in the structure's order.", "The formation energy is relative to bcc Na, hcp Ho (taken without spin, though weak 5d moments would lower that metal by about 20 meV per atom in r²SCAN with 4f frozen), hcp Er (taken without spin, though weak 5d moments would lower that metal by about 20 meV per atom in r²SCAN with 4f frozen) and orthorhombic S₈.", "Our list of phases has no other structure of this formula, so none was compared.", "Ho and Er are calculated as trivalent, with their 4f electrons held in the core, so those moments and levels are left out. Their PAW files are pslibrary's, regenerated with an added f projector that was set by agreement with VASP.", "Holding 4f in the core leaves false steps in formation energy from one lanthanide to the next. The energy above the hull mostly cancels these steps. A frozen 4f shell overstates the lanthanides' contraction. In our r²SCAN tests against measured cells, insulators' volumes were typically 2% too large with Pr or Nd and 1 to 2% too small with Dy to Tm, against 0.5% too large with Y, La or Lu.", "The gap in r²SCAN is usually too narrow, but the 4f levels that are left out, above all Pr's and Tb's, can really lie inside a wide gap, and make the real one narrower still."], "values": {"formation_energy_eV_per_atom": -2.153, "energy_above_hull_meV_per_atom": 0, "band_gap_eV": 2.69, "gap_is_direct": true, "least_direct_gap_eV": 2.69, "density_g_per_cm3": 4.73, "volume_Å3_per_atom": 22.22, "magnetic_order_without_4f_moments": "none", "dimensions_of_bonding": 3, "is_polar": false, "nearest_neighbours_Å": {"Er–S": 2.72, "Ho–S": 2.73, "Na–S": 2.9}, "neighbours": {"Na1": "6 S at 2.91 Å [NaS₆ octahedron, angles 85 to 95°]", "Na2": "6 S at 2.90 Å [NaS₆ octahedron, angles 85 to 95°]", "Ho": "6 S at 2.73 Å [HoS₆ octahedron]", "Er": "6 S at 2.72 Å [ErS₆ octahedron]", "S1": "1 Er at 2.72 Å, 2 Ho at 2.73 Å and 3 Na (2 at 2.90 and 1 at 2.91 Å)", "S2": "2 Er at 2.72 Å, 1 Ho at 2.73 Å and 3 Na (1 at 2.90 and 2 at 2.91 Å)"}, "shortest_distances_of_other_pairs_Å": {"Na–Na": 3.94, "Ho–Er": 3.94, "Ho–Ho": 3.94, "Er–Er": 3.94}, "lowest_mixture_of_other_formulas": [{"formula": "NaErS2", "space_group": "R-3m", "share_of_atoms": 0.5, "formation_energy_eV_per_atom": -2.153, "structure_is_from": "the Materials Project"}, {"formula": "NaHoS2", "space_group": "R-3m", "share_of_atoms": 0.5, "formation_energy_eV_per_atom": -2.152, "structure_is_from": "the Materials Project"}], "energy_above_that_mixture_meV_per_atom": 0}, "structure": {"cell": {"a": 6.825, "b": 3.94, "c": 6.992, "beta": 108.98}, "sites": [["Na", "1a", 0, 0, 0], ["Na", "1e", 0.5, 0.5, 0], ["Ho", "1f", 0, 0.5, 0.5], ["Er", "1g", 0.5, 0, 0.5], ["S", "2m", 0.2433, 0, 0.727], ["S", "2n", 0.2588, 0.5, 0.2735]], "relaxed_in": "r²SCAN", "before_relaxation": {"source": "a calculated one from the Alexandria database", "space_group": "P2/m", "cell": {"a": 6.854, "b": 3.958, "c": 7.057, "beta": 108.86}, "sites": [["Na", "1a", 0, 0, 0], ["Na", "1e", 0.5, 0.5, 0], ["Ho", "1f", 0, 0.5, 0.5], ["Er", "1g", 0.5, 0, 0.5], ["S", "2m", 0.2426, 0, 0.7255], ["S", "2n", 0.2593, 0.5, 0.2749]]}}, "notes_on_the_results": {"notes": ["Through its 6 S, Na1 shares edges with 6 Na, 4 Ho and 2 Er, and corners with 6 Er. Through its 6 S, Na2 shares edges with 6 Na, 2 Ho and 4 Er, and corners with 6 Ho. Through its 6 S, Ho shares edges with 6 Na, 2 Ho and 4 Er, and corners with 6 Na. Through its 6 S, Er shares edges with 6 Na, 4 Ho and 2 Er, and corners with 6 Na.", "No moments survive from a start with parallel spins.", "The band gap is direct, at Γ. The conduction bands are as low at the zone-boundary point k = (0.5, 0.5, −0.5), to within 0.01 eV. Here k is in the reciprocal axes of the conventional cell."]}, "run_times": {"relaxation_and_ground_state": ["The learned potential PET-OMat, first guess at the structure, which DFT may not use (8 atoms): 7 s on 4 vCPUs (AMD EPYC).", "Our DFT code, r²SCAN single point, 2 runs (8 atoms): 16 s (54 k-points, spin-polarised) and 19 s (240 k-points) on 4 vCPUs (Intel Xeon).", "Our DFT code, r²SCAN relaxation (8 atoms, 54 k-points, 6 steps): 20 s on 4 vCPUs (Intel Xeon).", "Our DFT code, r²SCAN single point with band energies, 2 runs (8 atoms, 54 k-points): 13 s (bands at 18 k-points) and 22 s (bands at 127 k-points) on 4 vCPUs (Intel Xeon).", "Together these used 6.5 vCPU-minutes."]}}